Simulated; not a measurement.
{"formula": "RbY3F10", "space_group": "P6_3mc", "property": "spin–orbit splittings at the band edges", "method": {"name": "r²SCAN with spin–orbit coupling", "program": "dft", "known_error": "In our tests on 11 semiconductors with no atom heavier than tellurium, r²SCAN's split-off energies were typically 5% under the measured ones (in Carrier and Wei, arXiv:cond-mat/0403409), while its gaps are usually too narrow, and its spin splittings have had only one test against measurement (Sakano et al., arXiv:1205.3005)."}, "notes": ["The bands, and so the gap, were made self-consistent with spin–orbit coupling, with no atom moved.", "The remaining notes are on the crystal's structure and ground state.", "The gap of a halide in r²SCAN is typically 25 to 35% too narrow, by our tests."], "structure": {"cell": {"a": 8.194, "c": 13.383}, "sites": [["Rb", "2a", 0, 0, 0], ["Rb", "2b", "1/3", "2/3", 0.2423], ["Y", "6c", 0.1742, 0.8258, 0.7486], ["Y", "6c", 0.4941, 0.5059, 0.9882], ["F", "2b", "1/3", "2/3", 0.0327], ["F", "2b", "1/3", "2/3", 0.6997], ["F", "6c", 0.1103, 0.8897, 0.2808], ["F", "6c", 0.184, 0.816, 0.9243], ["F", "6c", 0.2222, 0.7778, 0.451], ["F", "6c", 0.4801, 0.5199, 0.8135], ["F", "12d", 0.0036, 0.3384, 0.6185]], "relaxed_in": "r²SCAN", "starting_structure": "a measured one from the Crystallography Open Database"}, "values": {"r²SCAN_gap_without_the_coupling_eV": 8.02, "r²SCAN_gap_with_the_coupling_eV": 8.02, "valence_top_at": "Γ", "conduction_bottom_at": "Γ", "valence_spin_splitting_meV": 0, "valence_spin_splitting_coefficient_α_eV_Å": "under 0.05", "conduction_spin_splitting_meV": 0, "conduction_spin_splitting_coefficient_α_eV_Å": "under 0.05"}, "ground_state": {"method": "r²SCAN", "program": "dft", "energy_above_hull_meV_per_atom": 0, "magnetic_order": "none"}, "notes_on_the_results": {"notes": ["Without the coupling, neither edge is a threefold level that lies clear of the other bands, so no split-off energy is given.", "Spins at the valence edge: the band's two branches lie within 1 meV of each other. Near Γ they have no splitting that is linear in k, or one with a coefficient under 0.05 eV Å.", "Spins at the conduction edge: the band's two branches lie within 1 meV of each other. Near Γ they have no splitting that is linear in k, or one with a coefficient under 0.05 eV Å. The fit gives about 0.009, which is too small to be resolved here."]}, "run_times": {"this_property": ["r²SCAN+SOC single point with band energies (56 atoms, 18 k-points, with a search for the band edges over many further k-points): 8.3 min on 16 vCPUs (Intel Xeon)."]}}